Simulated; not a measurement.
{"formula": "Cs2IrO2F4", "space_group": "C2/m", "property": "Bader charges", "method": {"name": "r²SCAN, with Bader's analysis of the density", "program": "our DFT code", "known_error": "In our tests on over 100 crystals, our DFT code's and VASP's mean charges of an element differed by 0.01 e in the median, and by about 0.3 e at most, in perchlorates, where our DFT code's match a calculation with all the electrons."}, "notes": ["A Bader charge is not an oxidation state: in a salt it's usually smaller, and in an alloy it also counts how the atoms share the space.", "Our own script averages the atoms' charges, and gives any maximum of the density on a bond between two like atoms of a non-metal or metalloid to those atoms.", "The values leave out spin–orbit coupling.", "The remaining notes are on the crystal's structure and ground state.", "r²SCAN can choose the wrong magnetic order, or give one to a crystal that really has none."], "caution": "The crystal's structure or ground state is in some doubt; see the notes after the results.", "values": {"mean_charges_e": {"Cs": 0.93, "Ir": 2.41, "O": -0.8, "F": -0.67}, "mean_basin_volumes_Å3": {"Cs": 33.1, "Ir": 10.8, "O": 16.2, "F": 14.9}}, "structure": {"cell": {"a": 10.746, "b": 6.318, "c": 4.985, "beta": 90.61}, "sites": [["Cs", "4i", 0.3335, 0, 0.7022], ["Ir", "2a", 0, 0, 0], ["O", "4i", 0.1347, 0, 0.2113], ["F", "8j", 0.0758, 0.2269, 0.7876]], "relaxed_in": "r²SCAN", "starting_structure": "a calculated one from the Alexandria database"}, "ground_state": {"method": "r²SCAN", "program": "our DFT code", "energy_above_hull_meV_per_atom": 16, "magnetic_order": "antiferromagnetic"}, "notes_on_the_results": {"notes": ["The remaining notes are on the crystal's structure and ground state.", "In r²SCAN, a gap as narrow as this crystal's is often half the real one, or less."]}, "run_times": {"this_property": ["Our DFT code, r²SCAN single point with Bader charges (18 atoms, 126 k-points, spin-polarised): 57 s on 16 vCPUs (Intel Xeon)."]}}